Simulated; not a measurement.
{"formula": "ScMg3Co8", "space_group": "P3m1", "property": "magnetic moments under pressure", "method": {"name": "r²SCAN, from cells of slightly less and more volume with the shape and atoms relaxed, at 0 K", "program": "dft", "known_error": "In our tests of r²SCAN on three strongly magnetic metals, the net moment's fall with pressure was within 12% of the measured one in two of them, but three times too small in YFe₂, and in 29 crystals whose d ln m/d ln V was 1 or more, another meta-GGA found no magnetic order in half, and typically differed by a factor of two in the rest."}, "notes": ["The remaining notes are on the crystal's structure and ground state.", "r²SCAN puts the magnetic metals Cr, Fe and Co too low in energy beside many of their compounds, so one that has been made can seem unstable, most of all where that element is among its competing phases.", "r²SCAN can give a metal moments that are too large, or that the real one lacks, and can choose the wrong order."], "values": {"log_moment_slope_with_log_volume": 0.66, "hydrostatic_bulk_modulus_GPa": 131}, "structure": {"cell": {"a": 4.836, "c": 7.901}, "sites": [["Sc", "1a", 0, 0, 0], ["Mg", "1a", 0, 0, 0.3782], ["Mg", "1b", "1/3", "2/3", 0.4962], ["Mg", "1b", "1/3", "2/3", 0.8678], ["Co", "1c", "2/3", "1/3", 0.4324], ["Co", "1c", "2/3", "1/3", 0.9359], ["Co", "3d", 0.4968, 0.5032, 0.1859], ["Co", "3d", 0.8355, 0.1645, 0.6847]], "relaxed_in": "r²SCAN", "starting_structure": "a calculated one from the Alexandria database"}, "ground_state": {"method": "r²SCAN", "program": "dft", "energy_above_hull_meV_per_atom": 11, "magnetic_order": "ferromagnetic"}, "notes_on_the_results": {"notes": ["With 2% less and more volume (steps of 0.02 in ln V), and the shape and atoms relaxed, in the same magnetic order, the pressure changes by +2.73 and −2.49 GPa, which is a bulk modulus of 131 GPa. Each 1% of volume changes a by 0.32% and c by 0.35%.", "The integral of the spin density's size, which is 1.41 μB per atom, changes by −1.34% when squeezed and by +1.29% when stretched, so d ln m/d ln V is 0.66. The net moment changes by −0.124 and +0.122 μB per formula unit."]}, "run_times": {"this_property": ["r²SCAN relaxation in a fixed cell, 5 runs (12 atoms, 700 k-points, spin-polarised): from 27 s (2 steps) to 64 s (4 steps) on 16 vCPUs (AMD EPYC), summing to 3.9 min."]}}